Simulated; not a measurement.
{"material": "P4/mbm V₃B₂(100) on Im-3m Li(110)", "family": "joints between two conductors", "design": {"substrate": "Li", "film": "V3B2", "fit": 1}, "method": "One abrupt interface between two stoichiometric slabs in vacuum, at 0 K, with the film strained to the substrate. Indices are on the axes of each space group's standard setting. Each crystal was relaxed beforehand in r²SCAN+rVV10 in VASP. The learned potential PET-MAD ranked its faces and endings, and with D3 chose the arrangement, and but for magnetic metals and some other magnets set the film's thinning and inner displacements and each slab's far face, which DFT holds as they are. r²SCAN+rVV10 in our DFT code (PAW, 480 eV, dipole correction) relaxed up to 6 Å on each side of the interface, and the same atoms of each slab alone, for up to three pairs of endings. The values are those of the pair with the highest work of separation less the cost of its two cuts, which is the potential's less what the bare slabs gain in DFT.", "check_against_measurements": {"summary": "The works were compared with published values for 30 pairs. The 6 pairs of solid elements, whose values rest on estimated surface energies, were 0.27 J/m² off (root mean square), but the 24 of a metal on a carbide, nitride or boride, mostly measured as liquid drops and then raised by 28% (the median by which the solid metals' calculated surface energies exceed their liquids' measured surface tensions), were 1.3 J/m² too high on average, and their differences hardly beat predicting none (1.15 against 1.26 J/m²). The work functions of 41 faces, nearly all of elements, were 0.31 eV off, and 0.11 eV too low on average. Works between other compounds, and the distance, are unchecked. About a fifth of the library was added after this comparison: most of its magnets, ordered alloys and semimetals, every crystal of over 24 atoms, and those with Pr, Nd or a noble gas.", "properties": {"work of separation": {"bar": "missed, with an error in a change of 1.18 J/m², against a bar of 0.45 and 1.44 for predicting no change", "least_change_taken_as_resolved": "1.45 J/m²"}, "contact potential": {"bar": "missed, with an error in a change of 0.41 eV, against a bar of 0.30 and 0.82 for predicting no change", "least_change_taken_as_resolved": "0.45 eV"}}}, "warnings": ["Nothing tests how far the two crystals would react in time, or whether this interface could be grown. Other faces, endings or oxygen contents can give very different values."], "caution": "Some of these results are doubtful; see the notes after them.", "substrate": {"formula": "Li", "space_group": "Im-3m", "lattice_lengths_A": [3.474, 3.474, 3.474], "face": "(110)", "cells_in_the_ending": 1, "outer_planes_before_relaxing": "Li, Li at 2.5 Å", "bare_work_function_eV": 3.26}, "film": {"formula": "V3B2", "space_group": "P4/mbm", "lattice_lengths_A": [5.698, 5.698, 3.003], "face": "(100)", "cells_in_the_ending": 1, "outer_planes_before_relaxing": "B, V at 0.4 Å, V at 1.2 Å, B at 1.6 Å", "on_the_relaxed_bare_face": "each element's outermost atom lies at a depth of 0.0 Å for B and 0.3 Å for V", "note": "The lattice lengths are the unstrained crystal's, and the bare levels the strained film's.", "bare_work_function_eV": 4.67}, "fit": "3 cells of V₃B₂(100) on 6 of Li(110), with [001] along [1-1-1], in 51.2 Å² and 90 atoms; the film is strained by +0.2% and −0.4% in the plane and +0.2% along its normal", "values": {"work_of_separation_J_per_m2": 2.38, "shortest_distance_across_A": 2.29, "contact_potential_eV": 1.42}, "standard_errors": {"contact_potential_eV": 0.24, "shortest_distance_across_A": 0.01}, "definitions": {"work_of_separation_J_per_m2": "The energy to part the interface into two relaxed slabs, with the film still strained.", "shortest_distance_across_A": "The shortest distance between an atom of the substrate and one of the film.", "contact_potential_eV": "The film's work function less the substrate's, on the bare faces that join.", "standard_errors": "Rough allowances for tied endings, a field in a slab, charge in r²SCAN's bands or a semimetal's gap on the k-mesh. They aren't statistical, and leave out the method's own error."}, "search": ["the learned potential PET-MAD, with D3's dispersion, relaxed 30 placings of 3 pairs of endings, and has a work of separation of 2.71 J/m² for this one", "V₃B₂ ends, before relaxing and in one cell of its face, in B, V at 0.4 Å, V at 1.2 Å, B at 1.6 Å"], "other_endings": ["in the same DFT with V₃B₂ ending in V, B at 0.4 Å, V at 1.0 Å, B at 1.6 Å, which ranks 0.07 J/m² behind: contact potential +0.94 eV and work of separation 2.38 J/m², with a bare work function of 4.20 eV for V₃B₂ and B–Li nearest across (its joined cell's furthest atom, of Li, moved 1.39 Å; less sure, for a rearranged joined cell)", "in the same DFT with V₃B₂ ending in V, B at 0.6 Å, V at 1.0 Å, V at 1.8 Å, which ranks 0.11 J/m² behind: contact potential +0.35 eV and work of separation 2.26 J/m², with a bare work function of 3.61 eV for V₃B₂ and B–Li nearest across (its joined cell's furthest atom, of Li, moved 1.15 Å; less sure, for a slab that may have changed form)", "another pair of endings ties with the first, in this ranking or in the potential's alone, so its values could have come first"], "bonding": "shortest distance across 2.29 Å (B–Li, the film's atom first); contacts within 1.17 times their covalent radii and 0.7 Å of both atoms' shortest: B–Li 11.7 per nm² at 2.29–2.35 Å, V–Li 29.3 per nm² at 2.64–2.83 Å", "structure": {"cell_A": [[3.008, 0.0, 0.0], [0.0, 17.018, 0.0], [0.0, 0.0, 35.84]], "symbols": "Li Li Li Li Li Li Li Li Li Li Li Li Li Li Li Li Li Li Li Li Li Li Li Li Li Li Li Li Li Li V B V V B V B V V B V B V V B V B V V B V B V V B V B V V B V B V V B V B V V B V B V V B V B V V B V B V V B V B V V B", "substrate_atoms": 30, "positions_from_the_learned_potential_A": [[3.0, 0.02, 7.07], [1.01, 1.42, 9.43], [0.0, 0.0, 11.85], [1.68, 1.32, 14.13], [1.9, 16.88, 17.13], [2.0, 2.85, 7.07], [0.0, 4.26, 9.43], [2.01, 2.84, 11.85], [0.29, 4.37, 14.53], [0.37, 2.14, 16.51], [0.99, 5.69, 7.07], [2.01, 7.09, 9.43], [1.0, 5.67, 11.85], [1.93, 7.08, 14.1], [1.9, 5.54, 17.12], [3.0, 8.53, 7.07], [1.01, 9.93, 9.43], [0.0, 8.51, 11.85], [0.59, 10.11, 14.54], [0.39, 7.83, 16.49], [2.0, 11.36, 7.07], [0.0, 12.77, 9.43], [2.01, 11.35, 11.85], [2.14, 12.81, 14.13], [1.94, 11.21, 17.13], [0.99, 14.2, 7.07], [2.01, 15.6, 9.43], [1.0, 14.18, 11.85], [0.26, 15.71, 14.6], [0.48, 13.48, 16.51], [1.92, 11.11, 28.77], [1.92, 9.06, 28.08], [0.42, 7.48, 27.8], [0.41, 10.32, 27.04], [1.92, 6.27, 26.67], [1.92, 8.44, 25.98], [1.92, 10.66, 25.37], [0.41, 6.62, 24.98], [0.41, 9.46, 24.16], [1.92, 7.81, 23.79], [1.92, 11.28, 23.15], [1.92, 9.07, 22.53], [0.41, 7.42, 22.14], [0.42, 10.28, 21.34], [1.92, 6.24, 20.91], [1.92, 8.43, 20.34], [1.92, 10.61, 19.67], [0.41, 6.59, 19.25], [0.42, 9.37, 18.6], [1.92, 7.83, 18.26], [1.92, 5.43, 28.77], [1.92, 3.39, 28.08], [0.42, 1.8, 27.8], [0.41, 4.65, 27.04], [1.92, 0.6, 26.67], [1.92, 2.77, 25.98], [1.92, 4.99, 25.37], [0.41, 0.95, 24.98], [0.41, 3.78, 24.16], [1.92, 2.14, 23.79], [1.92, 5.61, 23.15], [1.92, 3.4, 22.53], [0.41, 1.75, 22.14], [0.41, 4.61, 21.34], [1.92, 0.56, 20.91], [1.91, 2.76, 20.34], [1.92, 4.94, 19.67], [0.41, 0.92, 19.25], [0.41, 3.69, 18.61], [1.91, 2.16, 18.26], [1.92, 16.78, 28.77], [1.92, 14.74, 28.08], [0.42, 13.15, 27.8], [0.41, 15.99, 27.04], [1.92, 11.95, 26.67], [1.92, 14.11, 25.98], [1.92, 16.33, 25.37], [0.41, 12.29, 24.98], [0.41, 15.13, 24.16], [1.92, 13.49, 23.79], [1.92, 16.96, 23.15], [1.92, 14.75, 22.53], [0.42, 13.1, 22.15], [0.41, 15.95, 21.34], [1.92, 11.91, 20.91], [1.92, 14.11, 20.34], [1.92, 16.29, 19.67], [0.42, 12.26, 19.25], [0.41, 15.04, 18.6], [1.93, 13.5, 18.26]], "relaxed_positions_A": [[3.0, 0.02, 7.07], [1.01, 1.42, 9.43], [0.0, 0.0, 11.85], [1.67, 1.33, 14.11], [1.91, 16.9, 17.15], [2.0, 2.85, 7.07], [0.0, 4.26, 9.43], [2.01, 2.84, 11.85], [0.25, 4.36, 14.56], [0.37, 2.14, 16.49], [0.99, 5.69, 7.07], [2.01, 7.09, 9.43], [1.0, 5.67, 11.85], [1.92, 7.1, 14.08], [1.9, 5.55, 17.13], [3.0, 8.53, 7.07], [1.01, 9.93, 9.43], [0.0, 8.51, 11.85], [0.62, 10.11, 14.57], [0.4, 7.84, 16.48], [2.0, 11.36, 7.07], [0.0, 12.77, 9.43], [2.01, 11.35, 11.85], [2.14, 12.83, 14.11], [1.93, 11.22, 17.15], [0.99, 14.2, 7.07], [2.01, 15.6, 9.43], [1.0, 14.18, 11.85], [0.26, 15.72, 14.65], [0.47, 13.47, 16.51], [1.92, 11.1, 28.8], [1.92, 9.06, 28.12], [0.42, 7.47, 27.84], [0.41, 10.31, 27.07], [1.92, 6.26, 26.7], [1.92, 8.43, 26.02], [1.92, 10.65, 25.4], [0.41, 6.61, 25.01], [0.41, 9.45, 24.2], [1.92, 7.8, 23.82], [1.92, 11.28, 23.18], [1.92, 9.07, 22.57], [0.41, 7.41, 22.16], [0.42, 10.27, 21.37], [1.92, 6.22, 20.92], [1.92, 8.44, 20.37], [1.92, 10.61, 19.69], [0.41, 6.58, 19.29], [0.42, 9.37, 18.63], [1.91, 7.82, 18.27], [1.92, 5.43, 28.8], [1.92, 3.38, 28.12], [0.42, 1.8, 27.84], [0.41, 4.64, 27.07], [1.92, 0.59, 26.7], [1.92, 2.76, 26.02], [1.92, 4.98, 25.4], [0.41, 0.94, 25.01], [0.41, 3.78, 24.2], [1.92, 2.13, 23.82], [1.92, 5.61, 23.18], [1.92, 3.39, 22.57], [0.41, 1.74, 22.16], [0.41, 4.6, 21.37], [1.92, 0.55, 20.93], [1.92, 2.77, 20.37], [1.91, 4.94, 19.69], [0.41, 0.91, 19.29], [0.41, 3.69, 18.63], [1.91, 2.14, 18.27], [1.92, 16.77, 28.8], [1.92, 14.73, 28.12], [0.42, 13.14, 27.84], [0.41, 15.98, 27.07], [1.92, 11.94, 26.7], [1.92, 14.1, 26.02], [1.92, 16.32, 25.4], [0.41, 12.28, 25.01], [0.41, 15.12, 24.2], [1.92, 13.48, 23.82], [1.92, 16.95, 23.18], [1.92, 14.74, 22.57], [0.41, 13.08, 22.16], [0.41, 15.95, 21.37], [1.92, 11.9, 20.93], [1.92, 14.11, 20.37], [1.92, 16.28, 19.69], [0.42, 12.25, 19.29], [0.42, 15.04, 18.63], [1.93, 13.49, 18.28]], "largest_force_eV_per_A": 0.009}, "notes_on_the_results": {"warnings": ["The joined cell has rearranged, moving an atom of Li in Li by 1.6 Å, and another search could end elsewhere.", "In the joined cell, through much of the slab of Li, some distances between neighbours have changed by about 0.4 Å beyond any strain, so it may no longer have the structure that is named."]}, "run_times": ["structure search with the learned potential PET-MAD and D3 (90 atoms): 371 s on 16 vCPUs (AMD EPYC).", "r²SCAN+rVV10 relaxation of a slab in our DFT code, 7 runs (30 to 90 atoms): 27 to 388 s each on 16 vCPUs (Intel Xeon).", "r²SCAN+rVV10 single point of a slab in our DFT code, 7 runs (30 to 90 atoms): 34 to 160 s each on 16 vCPUs (Intel Xeon)."]}